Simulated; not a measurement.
{"formula": "SrY3In4", "space_group": "P4/mmm", "property": "Bader charges", "method": {"name": "r²SCAN, with Bader's analysis of the density", "program": "our DFT code", "known_error": "In our tests on over 100 crystals, our DFT code's and VASP's mean charges of an element differed by 0.01 e in the median, and by about 0.3 e at most, in perchlorates, where our DFT code's match a calculation with all the electrons."}, "notes": ["A Bader charge is not an oxidation state: in a salt it's usually smaller, and in an alloy it also counts how the atoms share the space.", "Our own script averages the atoms' charges, and gives any maximum of the density on a bond between two like atoms of a non-metal or metalloid to those atoms.", "Electrons between the atoms, as in an electride, count as an atom's unless the density has a maximum there."], "structure": {"cell": {"a": 5.398, "c": 7.654}, "sites": [["Sr", "1a", 0, 0, 0], ["Y", "1b", 0, 0, 0.5], ["Y", "1c", 0.5, 0.5, 0], ["Y", "1d", 0.5, 0.5, 0.5], ["In", "4i", 0, 0.5, 0.2607]], "relaxed_in": "r²SCAN", "starting_structure": "a calculated one from the Alexandria database"}, "values": {"mean_charges_e": {"Sr": 1.23, "Y": 1.43, "In": -1.38}, "mean_basin_volumes_Å3": {"Sr": 19.6, "Y": 19.2, "In": 36.5}}, "ground_state": {"method": "r²SCAN", "program": "our DFT code", "energy_above_hull_meV_per_atom": 48, "magnetic_order": "none"}, "run_times": {"this_property": ["Our DFT code, r²SCAN single point with Bader charges (8 atoms, 392 k-points): 16 s on 4 vCPUs (AMD EPYC)."]}}